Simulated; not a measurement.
{"formula": "Sn5Se4S", "space_group": "C2/m", "property": "band gap", "method": {"name": "HSE06, without phonons or spin–orbit coupling, but for the values that name the coupling", "program": "dft", "known_error": "In our tests HSE06 closed several narrow gaps, of up to 0.3 eV, and an optical one of 0.75 eV. A zero can also be false where the real crystal has a lower symmetry."}, "notes": ["The calculation keeps the crystal's symmetry, so it could miss a gap that needs orbitals or charges to order, or atoms to pair.", "The change that spin–orbit coupling makes to the gap is from HSE06 made self-consistent with it.", "A gap that the coupling opens usually lies between inverted bands.", "The remaining notes are on the crystal's structure and ground state.", "The ground state's two gaps alone don't show whether spin–orbit coupling has inverted the bands."], "caution": "The crystal's structure or ground state is in some doubt; see the notes after the results.", "structure": {"cell": {"a": 13.944, "b": 4.203, "c": 10.289, "beta": 119.44}, "sites": [["Sn", "2a", 0, 0, 0], ["Sn", "4i", 0.1976, 0, 0.7944], ["Sn", "4i", 0.4035, 0, 0.5957], ["Se", "4i", 0.1979, 0, 0.3031], ["Se", "4i", 0.3973, 0, 0.0976], ["S", "2c", 0, 0, 0.5]], "relaxed_in": "r²SCAN+rVV10", "starting_structure": "a calculated one from the Alexandria database"}, "values": {"band_gap_eV": 0.0, "band_gap_with_spin_orbit_eV": 0.18}, "ground_state": {"method": "r²SCAN+rVV10", "program": "dft", "energy_above_hull_meV_per_atom": 54, "band_gap_eV": 0.0, "band_gap_with_spin_orbit_eV": 0.18, "magnetic_order": "none"}, "notes_on_the_results": {"notes": ["The bands touch, cross or nearly do, so any gap is under 0.05 eV.", "The band edges aren't followed once the gap has closed, so how far the bands overlap or have crossed is unknown.", "The remaining notes are on the crystal's structure and ground state.", "The ground state's bands, in r²SCAN+rVV10, touch or overlap only slightly, and that functional can close a real gap."]}, "run_times": {"this_property": ["HSE06 single point with band energies, 4 runs (10 atoms, 81 k-points): from 29 s (bands at 14 k-points) to 41 s (bands at 15 k-points) on 16 vCPUs (AMD EPYC), summing to 2.4 min.", "HSE06+SOC single point with band energies, 5 runs (10 atoms, 81 k-points): from 2.7 min (bands at 15 k-points) to 3.9 min (bands at 3 k-points) on 32 vCPUs (AMD EPYC), summing to 17 min.", "Together these used 9.7 vCPU-hours."]}}